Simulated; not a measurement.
{"formula": "MgZnSi2P4", "space_group": "I-4", "property": "elastic stiffness", "method": {"name": "r²SCAN, from the stresses under strains of about 1% with the atoms relaxed, at 0 K", "program": "dft", "known_error": "In our tests of r²SCAN on semiconductors and insulators without moments, the bulk modulus was typically 6% from the measured one (167 crystals), and the shear modulus 4%, mostly too high (57)."}, "notes": ["The constants are the independent ones, in Voigt's notation, with x along a and y in the plane of a and b.", "The first three moduli are a polycrystal's, as Hill's means of Reuss's and Voigt's bounds, and they give the sound speeds and the Debye temperature. The hydrostatic bulk modulus is a single crystal's, in the limit of zero pressure. The minimum conductivity is Cahill's estimate of what vibrations alone would carry in the same solid fully disordered, at high temperature, and isn't the crystal's.", "An elastically stable crystal can still have unstable vibrations.", "The remaining notes are on the crystal's structure and ground state.", "The gap in r²SCAN is typically 20 to 30% too narrow, by our tests."], "structure": {"cell": {"a": 5.525, "c": 10.435}, "sites": [["Mg", "2a", 0, 0, 0], ["Zn", "2c", 0, 0.5, 0.25], ["Si", "2b", 0, 0, 0.5], ["Si", "2d", 0, 0.5, 0.75], ["P", "8g", 0.2201, 0.2413, 0.6289]], "relaxed_in": "r²SCAN", "starting_structure": "a calculated one from the Open Quantum Materials Database"}, "values": {"bulk_modulus_GPa": 85.8, "shear_modulus_GPa": 46.7, "young_modulus_GPa": 119, "poisson_ratio": 0.27, "elastically_stable": true, "elastic_constants_GPa": {"C11": 132, "C12": 59.3, "C13": 67.3, "C33": 120, "C44": 63.1, "C66": 57.3, "C16": -0.8}, "density_g_per_cm3": 2.81, "hydrostatic_bulk_modulus_GPa": 85.8, "bulk_modulus_bounds_GPa": [85.8, 85.8], "shear_modulus_bounds_GPa": [44.0, 49.4], "universal_anisotropy_index": 0.61, "bulk_over_shear_modulus": 1.84, "young_moduli_along_x_y_z_GPa": [89.7, 89.7, 72.6], "linear_compressibilities_along_x_y_z_per_TPa": [3.78, 3.78, 4.1], "longitudinal_sound_speed_km_per_s": 7.26, "transverse_sound_speed_km_per_s": 4.08, "mean_sound_speed_km_per_s": 4.54, "debye_temperature_K": 498, "minimum_lattice_thermal_conductivity_W_per_m_K": 1.2}, "ground_state": {"method": "r²SCAN", "program": "dft", "energy_above_hull_meV_per_atom": 16, "magnetic_order": "none"}, "run_times": {"this_property": ["r²SCAN relaxation in a fixed cell for the elastic constants, 3 runs (8 atoms, 128 k-points, 5 steps): 8 to 38 s each on 16 vCPUs (AMD EPYC), summing to 55 s.", "r²SCAN relaxation in a fixed cell for the elastic constants, 2 runs (8 atoms, 128 k-points): 7 s (2 steps) and 52 s (5 steps) on 4 vCPUs.", "Together these used 19 vCPU-minutes."]}}